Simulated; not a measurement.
{"subject": "A step of wet etching: the Si–Si bond of Si(OH)₃–SiH₃, attacked in water by HF₂⁻, with 6 further water molecules", "context": "The cluster is a free molecule that stands for one site of silicon, with no lattice to hold it. The etchant is met in buffered and dilute HF. Clusters and etchants are crossed systematically, so this needn't be a workable etch, and one step's rate isn't a film's etch rate.", "cluster_smiles": "O[Si:1](O)(O)[SiH3:2]", "etchant_smiles": "[F-:3].F", "numbered_atoms": "1 is the centre, 2 leaves it, and 3 or an atom like it attacks. Protons on N, O, S and halogens are free to move, so the names are of the starting forms.", "total_charge": -1, "method": {"search": "A learned potential (OrbMol-v2), with a correction for the solvent that we fitted to DFT, searched at random for the complexes, intermediates and saddles, with protons passing directly or by way of the other molecules. It kept only paths on which the named etchant breaks the named bond, though a water may bind the centre too, and which leave the cluster's other bonds whole. So an attack by another of the molecules, on another bond or on a capping group may be faster. Most of that search ran on a quicker network that we taught to copy the potential, which then refined the lowest. All structures are closed shells, so no path by way of radicals, or of the solid's own electrons and holes, was searched.", "structures_and_vibrations": "B3LYP-D4 in PySCF, in a C-PCM continuum of water with SMD's radii (but at least 2 Å for metals), then converged the lowest candidates, followed each saddle downhill to both its ends by relaxations in short steps, and gave the vibrations, by differences of its forces. Its basis is def2-SVP on H to F, and def2-TZVP on heavier atoms without the main groups' f functions, with diffuse functions on N, chalcogens and halogens. Every structure, vibration and energy here is from DFT or beyond. ", "energies": "Final energies are single points by PySCF, in the def2-TZVPD basis with density fitting, in SMD's continuum of water at 25 °C, with SMD18's radii for Br and I and at least 2 Å for each metal. Elements past Kr have def2's scalar-relativistic core potentials, and there is no other relativity, no spin–orbit coupling and no counterpoise correction. The second continuum is C-PCM, with 1.2 times the van der Waals radii (1.32 Å for H, and at least 2.4 Å for metals) and no surface tensions. The values in a vacuum are on the same structures. There most ions with two or more negative charges don't bind their last electrons, which only the basis holds in. CCSD(T) is a composite estimate of its basis limit in a vacuum, with ωB97M-V's solvation energy added: Hartree–Fock in quadruple zeta, MP2's correlation extrapolated from triple and quadruple zeta (both by PySCF), and Psi4's DLPNO-CCSD(T) less its local MP2 in triple zeta, with its normal cut-offs, but for a tight one on pairs and looser ones on triples. The bases are jun-cc-pV(n+d)Z for H, B to F and Al to Cl, cc-pwCVnZ for the d block, and aug-cc-pwCVnZ less its highest diffuse shell for the heavier p block, with core potentials from Cu on. The d block's outer cores and the heavier p block's d shells are correlated, and other cores are frozen. On 14 small reactions of ours, the local approximation was 0.014 eV (0.6% of their mean size) from canonical CCSD(T) on average, and at most 0.04 eV (3%), and bound every complex a little too weakly.", "charges_and_bond_orders": "Charges, Wiberg's bond orders (both in intrinsic atomic orbitals) and frontier levels are ωB97M-V's in SMD. Atoms are numbered by their lines in that point's own structure, and angles are in degrees.", "free_energies": "A free energy adds to each method's energy the zero-point and thermal terms of a rigid rotor and harmonic oscillator, with Grimme's free-rotor entropy for soft modes, at 1 mol/L. Each state is the lowest arrangement that was found for it, with no symmetry number or entropy of conformers, so values are for one bond. Changes of conformer and of hydrogen bonds, the moves of protons away from an intermediate's centre or within the reactants' and products' complexes, and a metal's uptake of water are all taken to be fast.", "barriers_and_rates": "The barrier is the largest rise in free energy along the path, from the separate reactants, their complex, or any intermediate that is reached before that rise's top. B3LYP-D4, with estimated thermal terms, judges which minima off the path are so reached. But where such a minimum seemed deep enough to raise the barrier, and its way in lay within about 30 kJ/mol of that top, ωB97M-V at 25 °C settles it for all methods. Every method's barrier is along the path that is lowest by ωB97M-V, which needn't be its own lowest. Rates are Eyring's, with no tunnelling or recrossing. The continuum is that of pure water at 25 °C at every temperature, which is a rough stand-in for a hot or concentrated bath, and its own entropy is counted in the energy. Bringing molecules together costs a gas's entropy here, so a barrier from the separate reactants probably grows too fast with temperature, by roughly 15 kJ/mol in 100 K, and these rates give no reliable activation energy."}, "known_errors": "These calculations missed their check against measurements, in every method. On 31 measured rates of molecules in water, ωB97M-V's barriers are 13 kJ/mol (17%) off on average, which is over a hundredfold in rate. It orders 49 of 53 clearly different pairs of molecules' rates rightly, but its differences are about as far off as the measured ones are large. Against 19 etch rates of Si, Ge and their compounds, each taken as one site's barrier, it's 27 kJ/mol (30%) off, and orders only 16 of 21 clear pairs rightly, so it doesn't predict selectivities. Its 22 activation energies are 30 kJ/mol (51%) too low on average. No molecule tested an oxidation, fluoride's attack on Si, or any bond of Si or Ge but Si–O, and nothing tested HfO₂, ZrO₂, a low-k film or any III–V compound but AlN. For Si–Si and Si–H bonds, ωB97M-V's barriers are 4 kJ/mol (5%) off on average against five etch rates of silicon, in baths with no oxidant. In our own tests, three new searches in place of the one, with an earlier and less thorough way of following them up, moved 102 barriers by 4 kJ/mol (6%) on average, 13 of them by over 10, and by at most 26. Converging and vibrating the structures again in a triple-zeta basis on every atom moved 21 smaller cases' barriers by 1.2 kJ/mol (1.4%) on average, and by at most 4. The forces leave out the grid's response. Adding it, on a finer grid, moved 34 structures' free energies by 0.3 kJ/mol on average (0.4% of a typical barrier), and by at most 3.", "separate_reactants": {"about": "The zero of every level is the cluster alone at 1 mol/L, and the etchant together with its waters at 1 mol/L, each in the continuum.", "cluster": {"centre": "Si2", "centre's_charge": 1.56, "centre's_neighbours": [{"atoms": "Si2–Si5", "group": "SiH₃, which leaves", "length_ang": 2.341, "bond_order": 0.9, "charge": 0.3}, {"atoms": "Si2–O1", "group": "OH", "length_ang": 1.649, "bond_order": 0.74, "charge": -0.91, "hydrogen_bonds_accepted": 0, "angle_from_the_leaving_atom": 114}, {"atoms": "Si2–O3", "group": "OH", "length_ang": 1.648, "bond_order": 0.76, "charge": -0.91, "hydrogen_bonds_accepted": 0, "angle_from_the_leaving_atom": 105}, {"atoms": "Si2–O4", "group": "OH", "length_ang": 1.649, "bond_order": 0.74, "charge": -0.91, "hydrogen_bonds_accepted": 0, "angle_from_the_leaving_atom": 114}], "highest_filled_eV": -10.131, "lowest_empty_eV": 0.69}, "etchant_with_its_waters": {"molecules": "HF₂⁻ + 6 H₂O", "highest_filled_eV": -11.17}}, "mechanism": "associative: the centre takes a new group, and the bond breaks afterwards", "lowest_path_found": [{"point": "the reactants' complex", "molecules": "Si₂H₆O₃ + HF₂⁻ + 6 H₂O", "free_energy_at_25_C_kJ_per_mol": {"ωB97M-V": 16.6, "PBE0-D3(BJ)": 6.3, "r²SCAN-D4": 9.0, "LC-ωPBE-D3(BJ)": 13.5, "ωB97M-V in C-PCM": 9.2}, "energy_without_thermal_terms_by_ωB97M-V_kJ_per_mol": -40.3, "centre": "Si2", "centre's_charge": 1.54, "centre's_neighbours": [{"atoms": "Si2–Si5", "group": "SiH₃, which leaves", "length_ang": 2.341, "bond_order": 0.9, "charge": 0.3}, {"atoms": "Si2–O1", "group": "OH", "length_ang": 1.65, "bond_order": 0.73, "charge": -0.91, "hydrogen_bonds_accepted": 1, "angle_from_the_leaving_atom": 111}, {"atoms": "Si2–O3", "group": "OH", "length_ang": 1.637, "bond_order": 0.8, "charge": -0.93, "hydrogen_bonds_accepted": 0, "angle_from_the_leaving_atom": 108}, {"atoms": "Si2–O4", "group": "OH", "length_ang": 1.648, "bond_order": 0.73, "charge": -0.92, "hydrogen_bonds_accepted": 1, "angle_from_the_leaving_atom": 110}]}, {"point": "saddle 1", "what": "Between the two ends of its descents, Si2–F7 forms.", "unstable_mode_per_cm": "102i", "that_mode_mostly_changes": ["Si2–F7"], "free_energy_at_25_C_kJ_per_mol": {"ωB97M-V": 55.1, "PBE0-D3(BJ)": 57.1, "r²SCAN-D4": 49.7, "LC-ωPBE-D3(BJ)": 58.3, "ωB97M-V in C-PCM": 60.6}, "energy_without_thermal_terms_by_ωB97M-V_kJ_per_mol": -4.5, "centre": "Si2", "centre's_charge": 1.53, "centre's_neighbours": [{"atoms": "Si2–Si5", "group": "SiH₃, which leaves", "length_ang": 2.326, "bond_order": 0.9, "charge": 0.32}, {"atoms": "Si2–O1", "group": "OH", "length_ang": 1.686, "bond_order": 0.69, "charge": -0.94, "hydrogen_bonds_accepted": 0, "angle_from_the_leaving_atom": 102}, {"atoms": "Si2–O3", "group": "OH", "length_ang": 1.644, "bond_order": 0.77, "charge": -0.93, "hydrogen_bonds_accepted": 0, "angle_from_the_leaving_atom": 119}, {"atoms": "Si2–O4", "group": "OH", "length_ang": 1.68, "bond_order": 0.68, "charge": -0.88, "hydrogen_bonds_accepted": 1, "angle_from_the_leaving_atom": 116}, {"atoms": "Si2–F7", "group": "F", "length_ang": 2.357, "bond_order": 0.15, "charge": -0.66, "hydrogen_bonds_accepted": 2, "angle_from_the_leaving_atom": 71}]}, {"point": "intermediate 1", "what": "an adduct", "molecules": "Si₂H₆O₃F⁻ + HF + 6 H₂O", "free_energy_at_25_C_kJ_per_mol": {"ωB97M-V": 32.7, "PBE0-D3(BJ)": 34.6, "r²SCAN-D4": 30.0, "LC-ωPBE-D3(BJ)": 34.8, "ωB97M-V in C-PCM": 35.5}, "energy_without_thermal_terms_by_ωB97M-V_kJ_per_mol": -28.6, "centre": "Si2", "centre's_charge": 1.56, "centre's_neighbours": [{"atoms": "Si2–Si5", "group": "SiH₃, which leaves", "length_ang": 2.354, "bond_order": 0.87, "charge": 0.26}, {"atoms": "Si2–O1", "group": "OH", "length_ang": 1.686, "bond_order": 0.71, "charge": -0.92, "hydrogen_bonds_accepted": 0, "angle_from_the_leaving_atom": 124}, {"atoms": "Si2–O3", "group": "OH", "length_ang": 1.716, "bond_order": 0.63, "charge": -0.84, "hydrogen_bonds_accepted": 2, "angle_from_the_leaving_atom": 120}, {"atoms": "Si2–O4", "group": "OH", "length_ang": 1.754, "bond_order": 0.56, "charge": -0.87, "hydrogen_bonds_accepted": 2, "angle_from_the_leaving_atom": 93}, {"atoms": "Si2–F6", "group": "F", "length_ang": 1.788, "bond_order": 0.43, "charge": -0.67, "hydrogen_bonds_accepted": 0, "angle_from_the_leaving_atom": 85}]}, {"point": "saddle 2", "what": "Between the two ends of its descents, Si2–Si5 breaks, H14 moves from O1 to Si5 and H25 moves from O10 to O1.", "unstable_mode_per_cm": "143i", "that_mode_mostly_changes": ["Si2–Si5"], "free_energy_at_25_C_kJ_per_mol": {"ωB97M-V": 63.4, "PBE0-D3(BJ)": 61.7, "r²SCAN-D4": 58.7, "LC-ωPBE-D3(BJ)": 80.6, "ωB97M-V in C-PCM": 65.2}, "energy_without_thermal_terms_by_ωB97M-V_kJ_per_mol": 7.3, "centre": "Si2", "centre's_charge": 1.91, "centre's_neighbours": [{"atoms": "Si2–Si5", "group": "SiH₃, which leaves", "length_ang": 3.216, "bond_order": 0.23, "charge": -0.26}, {"atoms": "Si2–O1", "group": "OH", "length_ang": 1.657, "bond_order": 0.7, "charge": -0.87, "hydrogen_bonds_accepted": 1, "angle_from_the_leaving_atom": 79}, {"atoms": "Si2–O3", "group": "OH", "length_ang": 1.629, "bond_order": 0.76, "charge": -0.91, "hydrogen_bonds_accepted": 1, "angle_from_the_leaving_atom": 81}, {"atoms": "Si2–O4", "group": "OH", "length_ang": 1.639, "bond_order": 0.76, "charge": -0.91, "hydrogen_bonds_accepted": 0, "angle_from_the_leaving_atom": 82}, {"atoms": "Si2–F6", "group": "F", "length_ang": 1.641, "bond_order": 0.57, "charge": -0.59, "hydrogen_bonds_accepted": 1, "angle_from_the_leaving_atom": 176}]}, {"point": "the products' complex", "molecules": "SiH₃O₃F + SiH₄ + F⁻ + 6 H₂O", "free_energy_at_25_C_kJ_per_mol": {"ωB97M-V": -105.3, "PBE0-D3(BJ)": -92.0, "r²SCAN-D4": -105.6, "LC-ωPBE-D3(BJ)": -94.1, "ωB97M-V in C-PCM": -111.5}, "energy_without_thermal_terms_by_ωB97M-V_kJ_per_mol": -159.4, "centre": "Si2", "centre's_charge": 1.98, "centre's_neighbours": [{"atoms": "Si2–Si5", "group": "SiH₄, which leaves", "length_ang": 4.222, "bond_order": 0, "charge": 0.57}, {"atoms": "Si2–O1", "group": "OH", "length_ang": 1.619, "bond_order": 0.79, "charge": -0.95, "hydrogen_bonds_accepted": 0}, {"atoms": "Si2–O3", "group": "OH", "length_ang": 1.63, "bond_order": 0.74, "charge": -0.91, "hydrogen_bonds_accepted": 1}, {"atoms": "Si2–O4", "group": "OH", "length_ang": 1.618, "bond_order": 0.79, "charge": -0.95, "hydrogen_bonds_accepted": 0}, {"atoms": "Si2–F7", "group": "F", "length_ang": 1.612, "bond_order": 0.61, "charge": -0.59, "hydrogen_bonds_accepted": 0}]}], "barrier": {"at_25_C_kJ_per_mol": {"ωB97M-V": 63.4, "PBE0-D3(BJ)": 61.7, "r²SCAN-D4": 58.7, "LC-ωPBE-D3(BJ)": 80.6, "ωB97M-V in C-PCM": 65.2}, "range_over_the_methods_kJ_per_mol": 21.9, "that_range_as_percent_of_ωB97M-V's_barrier": 35, "by_ωB97M-V_it_runs": "from the separate reactants to saddle 2", "its_parts_by_ωB97M-V_kJ_per_mol": {"energy_in_a_vacuum": -41.8, "the_continuum": 49.1, "zero_point_energy": 3.3, "thermal_enthalpy": -0.5, "minus_T_times_entropy": 53.3}, "the_same_rise_by_the_structures'_B3LYP-D4_kJ_per_mol": 74.9}, "rates": [{"celsius": 25, "barrier_by_ωB97M-V_kJ_per_mol": 63.4, "log10_of_the_rate_per_second_with_1_mol_per_L_of_etchant": {"ωB97M-V": 1.7, "PBE0-D3(BJ)": 2.0, "r²SCAN-D4": 2.5, "LC-ωPBE-D3(BJ)": -1.3, "ωB97M-V in C-PCM": 1.4}, "log10_of_the_dilute_rate_constant_from_the_separate_reactants_by_ωB97M-V_L_per_mol_s": 1.7}, {"celsius": 80, "barrier_by_ωB97M-V_kJ_per_mol": 74.0, "log10_of_the_rate_per_second_with_1_mol_per_L_of_etchant": {"ωB97M-V": 1.9, "PBE0-D3(BJ)": 2.2, "r²SCAN-D4": 2.6, "LC-ωPBE-D3(BJ)": -0.6, "ωB97M-V in C-PCM": 1.7}}], "another_path": {"mechanism": "associative: the centre takes a new group, and the bond breaks afterwards", "points": ["the reactants' complex", "saddle 1", "intermediate 1", {"point": "saddle 3", "what": "Between the two ends of its descents, Si2–Si5 breaks.", "unstable_mode_per_cm": "114i", "that_mode_mostly_changes": ["Si2–Si5"], "free_energy_at_25_C_kJ_per_mol": {"ωB97M-V": 66.6, "PBE0-D3(BJ)": 63.9, "r²SCAN-D4": 64.4, "LC-ωPBE-D3(BJ)": 82.3, "ωB97M-V in C-PCM": 69.6}, "energy_without_thermal_terms_by_ωB97M-V_kJ_per_mol": 11.4, "centre": "Si2", "centre's_charge": 1.93, "centre's_neighbours": [{"atoms": "Si2–Si5", "group": "SiH₃, which leaves", "length_ang": 3.225, "bond_order": 0.2, "charge": -0.27}, {"atoms": "Si2–O1", "group": "OH", "length_ang": 1.653, "bond_order": 0.7, "charge": -0.87, "hydrogen_bonds_accepted": 1, "angle_from_the_leaving_atom": 80}, {"atoms": "Si2–O3", "group": "OH", "length_ang": 1.64, "bond_order": 0.74, "charge": -0.87, "hydrogen_bonds_accepted": 1, "angle_from_the_leaving_atom": 77}, {"atoms": "Si2–O4", "group": "OH", "length_ang": 1.633, "bond_order": 0.77, "charge": -0.9, "hydrogen_bonds_accepted": 0, "angle_from_the_leaving_atom": 84}, {"atoms": "Si2–F6", "group": "F", "length_ang": 1.625, "bond_order": 0.58, "charge": -0.59, "hydrogen_bonds_accepted": 1, "angle_from_the_leaving_atom": 175}]}, {"point": "intermediate 2", "what": "an intermediate with the bond broken and a new group on the centre", "molecules": "SiH₃O₃F + SiH₃⁻ + HF + 6 H₂O", "free_energy_at_25_C_kJ_per_mol": {"ωB97M-V": 33.1, "PBE0-D3(BJ)": 27.2, "r²SCAN-D4": 25.4, "LC-ωPBE-D3(BJ)": 48.8, "ωB97M-V in C-PCM": 25.3}, "energy_without_thermal_terms_by_ωB97M-V_kJ_per_mol": -15.5, "centre": "Si2", "centre's_charge": 1.98, "centre's_neighbours": [{"atoms": "Si2–Si5", "group": "SiH₃, which leaves", "length_ang": 4.212, "bond_order": 0, "charge": -0.23}, {"atoms": "Si2–O1", "group": "OH", "length_ang": 1.626, "bond_order": 0.76, "charge": -0.92, "hydrogen_bonds_accepted": 1, "angle_from_the_leaving_atom": 42}, {"atoms": "Si2–O3", "group": "OH", "length_ang": 1.627, "bond_order": 0.76, "charge": -0.92, "hydrogen_bonds_accepted": 1, "angle_from_the_leaving_atom": 91}, {"atoms": "Si2–O4", "group": "OH", "length_ang": 1.618, "bond_order": 0.8, "charge": -0.94, "hydrogen_bonds_accepted": 0, "angle_from_the_leaving_atom": 152}, {"atoms": "Si2–F7", "group": "F", "length_ang": 1.613, "bond_order": 0.61, "charge": -0.59, "hydrogen_bonds_accepted": 0, "angle_from_the_leaving_atom": 80}]}, {"point": "saddle 4", "what": "Between the two ends of its descents, H14 moves from O1 to Si5 and H28 moves from O11 to O1.", "unstable_mode_per_cm": "405i", "that_mode_mostly_changes": ["Si5–H14", "O1–H14"], "free_energy_at_25_C_kJ_per_mol": {"ωB97M-V": 43.4, "PBE0-D3(BJ)": 36.0, "r²SCAN-D4": 26.9, "LC-ωPBE-D3(BJ)": 57.7, "ωB97M-V in C-PCM": 41.7}, "energy_without_thermal_terms_by_ωB97M-V_kJ_per_mol": -8.1, "centre": "Si2", "centre's_charge": 1.97, "centre's_neighbours": [{"atoms": "Si2–Si5", "group": "SiH₃, which leaves", "length_ang": 4.17, "bond_order": 0, "charge": -0.13}, {"atoms": "Si2–O1", "group": "OH", "length_ang": 1.621, "bond_order": 0.78, "charge": -0.94, "hydrogen_bonds_accepted": 1, "angle_from_the_leaving_atom": 40}, {"atoms": "Si2–O3", "group": "OH", "length_ang": 1.622, "bond_order": 0.79, "charge": -0.94, "hydrogen_bonds_accepted": 0, "angle_from_the_leaving_atom": 152}, {"atoms": "Si2–O4", "group": "OH", "length_ang": 1.629, "bond_order": 0.75, "charge": -0.93, "hydrogen_bonds_accepted": 1, "angle_from_the_leaving_atom": 82}, {"atoms": "Si2–F7", "group": "F", "length_ang": 1.616, "bond_order": 0.61, "charge": -0.59, "hydrogen_bonds_accepted": 0, "angle_from_the_leaving_atom": 93}], "other_changing_bonds": [{"atoms": "O1–H14", "length_ang": 1.124, "bond_order": 0.5}, {"atoms": "Si5–H14", "length_ang": 1.983, "bond_order": 0.4}]}, "the products' complex"], "barrier_at_25_C_kJ_per_mol": {"ωB97M-V": 66.6, "PBE0-D3(BJ)": 63.9, "r²SCAN-D4": 64.4, "LC-ωPBE-D3(BJ)": 82.3, "ωB97M-V in C-PCM": 69.6}}, "net_reaction": {"about": "That bond's reaction with the neutral reagent, between separate molecules in the continuum with no explicit water, each at 1 mol/L but for water, which is pure. Against eight measured equilibria, ωB97M-V's net reactions are 28 kJ/mol (109%) too favourable for the four in which HF replaces a borate's OH, and 6 (47%) off on average for the rest. Against the NBS tables (Wagman et al., J. Phys. Chem. Ref. Data 11, Suppl. 2, 1982), ωB97M-V in SMD hydrates a lone HF 14 kJ/mol (43%) too weakly, and a water 4 kJ/mol (16%) too strongly, which by itself makes the side with HF too high.", "smiles": "F + O[Si](O)(O)[SiH3] >> O[Si](O)(O)F + [SiH4]", "free_energy_at_25_C_kJ_per_mol": {"ωB97M-V": -163.8, "PBE0-D3(BJ)": -142.8, "r²SCAN-D4": -160.7, "LC-ωPBE-D3(BJ)": -148.9, "CCSD(T)": -160.9, "ωB97M-V in C-PCM": -165.5}, "energy_without_thermal_terms_by_ωB97M-V_kJ_per_mol": -155.5}, "starts_in_the_search": 8127, "series": ["Si–SiH₃, with OH or SiH₃ on the centre, in which what changes is the number of SiH₃ groups on the centre", "Si–SiH₃, with H or OH on the centre, in which what changes is the number of OH groups on the centre", "Si–SiH₃, with OH or F on the centre, in which what changes is the number of F groups on the centre", "M(OH)₃–M′H₃, in which what changes is the elements M and M′", "Si(OH)₃ bound to a larger piece of Si or SiGe, in which what changes is the group that leaves", "Si(OH)₃ bound to a substituted Si, in which what changes is the group that leaves", "Si(OH)₃ bound to a dopant, in which what changes is the group that leaves", "Si(OH)₃–SiH₃ with each etchant"], "structures_ang": {"the separate cluster": ["O -1.732 -1.015 0.006", "Si -0.203 -0.495 -0.323", "O 0.936 -1.598 0.124", "O -0.298 -0.325 -1.960", "Si 0.374 1.481 0.791", "H -1.951 -1.254 0.920", "H 0.886 -2.505 -0.220", "H 0.492 -0.037 -2.441", "H 0.319 1.281 2.263", "H -0.574 2.564 0.421", "H 1.750 1.904 0.418"], "the reactants' complex": ["O 0.653 -1.737 -0.302", "Si -0.960 -1.481 -0.535", "O -1.167 -0.743 -1.982", "O -1.527 -0.560 0.709", "Si -2.125 -3.511 -0.606", "F 1.346 2.437 1.662", "F 3.266 1.571 0.740", "O 2.486 0.068 -1.393", "O 0.120 0.317 2.770", "O -0.396 3.041 -0.307", "O 1.647 -1.837 2.175", "O 0.409 1.415 -2.416", "O -2.698 1.765 0.284", "H -1.882 2.291 0.052", "H -0.633 0.068 -2.198", "H -2.036 0.283 0.510", "H -1.602 -4.399 -1.679", "H -1.986 -4.228 0.691", "H -3.576 -3.291 -0.854", "H 1.020 -1.831 0.624", "H 2.806 0.587 -0.623", "H 1.893 -0.617 -1.008", "H -0.509 0.032 2.070", "H 0.558 1.118 2.397", "H 0.244 2.837 0.415", "H -0.075 2.528 -1.084", "H 1.190 -1.015 2.501", "H 2.591 -1.617 2.160", "H 1.265 0.993 -2.123", "H 0.558 1.740 -3.317", "H 2.375 1.983 1.176", "H -3.254 1.795 -0.510"], "saddle 1": ["O 2.429 -2.222 -2.498", "Si 1.752 -1.285 -1.270", "O 0.736 -2.368 -0.565", "O 0.922 -0.100 -2.124", "Si 3.646 -0.582 -0.117", "F -1.723 2.908 -0.066", "F 1.109 0.132 0.500", "O 1.020 2.724 -0.013", "O -2.432 1.413 1.615", "O -3.065 -0.599 -0.003", "O -1.674 0.798 -1.814", "O -0.297 0.269 2.583", "O -1.182 -2.116 1.377", "H 1.816 -2.749 -3.033", "H 0.117 -2.121 0.165", "H 1.058 -0.145 -3.083", "H 3.805 0.896 -0.143", "H 4.902 -1.142 -0.705", "H 3.623 -1.033 1.300", "H -1.604 1.039 2.064", "H 1.100 1.751 0.146", "H 0.052 2.873 -0.041", "H -2.806 0.644 1.093", "H -2.088 2.162 0.824", "H -2.594 -0.170 -0.773", "H -3.961 -0.813 -0.305", "H -1.636 1.620 -1.276", "H -0.743 0.481 -1.874", "H 0.201 0.610 3.340", "H 0.337 0.241 1.794", "H -1.917 -1.685 0.885", "H -0.903 -1.431 2.017"], "intermediate 1": ["O -0.903 -2.580 -1.646", "Si 0.424 -1.761 -1.005", "O 0.743 -0.216 -1.679", "O -0.545 -1.068 0.282", "Si 1.954 -2.723 0.503", "F 1.464 -2.461 -2.280", "F -2.680 0.715 -0.338", "O -1.572 -2.763 2.167", "O -1.554 2.323 1.686", "O 0.625 0.649 2.048", "O -1.168 1.641 -1.890", "O 1.982 1.819 -0.135", "O -0.211 3.596 -0.306", "H -0.682 -3.095 -2.436", "H 1.279 -0.273 -2.486", "H -1.329 -0.546 0.020", "H 3.315 -2.145 0.302", "H 2.092 -4.190 0.263", "H 1.639 -2.561 1.951", "H -2.005 1.164 -1.094", "H -1.184 -2.158 1.486", "H -0.874 -2.856 2.832", "H -0.731 3.293 0.485", "H -2.084 1.764 1.082", "H 0.216 -0.041 1.468", "H -0.787 1.744 1.925", "H -0.805 2.446 -1.430", "H -0.425 0.973 -1.878", "H 1.227 1.112 1.424", "H 1.608 1.099 -0.687", "H 1.338 2.551 -0.235", "H -0.369 4.547 -0.400"], "saddle 2": ["O -0.757 -0.631 -1.933", "Si -1.080 -1.664 -0.678", "O -0.693 -1.138 0.815", "O -2.361 -2.675 -0.835", "Si -3.427 0.498 -0.281", "F 0.115 -2.746 -0.985", "F 3.084 0.455 -0.536", "O -0.128 2.933 -0.600", "O 2.328 0.846 2.044", "O 1.271 1.151 -1.874", "O -0.388 1.446 1.639", "O 2.913 -2.231 -0.416", "O 1.556 -1.822 1.991", "H -1.474 0.023 -2.034", "H 0.158 -1.473 1.250", "H -3.203 -2.193 -0.751", "H -4.905 0.489 -0.652", "H -3.100 1.900 -0.786", "H -3.575 0.833 1.194", "H 2.138 0.819 -1.228", "H -1.004 2.978 -1.017", "H -0.285 2.450 0.254", "H 1.405 1.172 1.973", "H 2.637 0.773 1.111", "H 0.618 0.404 -1.943", "H 0.757 1.890 -1.397", "H -1.036 1.690 2.317", "H -0.628 0.531 1.349", "H 3.008 -1.254 -0.515", "H 2.074 -2.442 -0.860", "H 2.107 -2.108 1.225", "H 1.874 -0.902 2.159"], "the products' complex": ["O -0.687 1.372 2.323", "Si 0.649 0.545 1.932", "O 1.077 0.766 0.374", "O 0.639 -1.013 2.365", "Si 3.990 -1.458 0.305", "F -2.773 -1.647 0.161", "F 1.800 1.242 2.821", "O -2.261 2.067 -1.451", "O -0.450 -2.652 0.639", "O 0.619 -1.072 -1.451", "O -2.866 0.818 0.974", "O -1.932 -0.636 -2.109", "O 0.260 2.990 -1.033", "H 3.830 -0.651 -0.928", "H 0.605 2.243 -0.487", "H 0.212 -1.683 1.741", "H 5.284 -2.185 0.247", "H 3.985 -0.568 1.490", "H 2.884 -2.438 0.409", "H 1.215 -1.121 -2.213", "H -2.743 1.311 0.133", "H -2.807 2.712 -1.923", "H -1.378 -2.300 0.483", "H 0.044 -2.349 -0.150", "H -2.305 -1.050 -1.284", "H 0.942 0.051 -0.317", "H -2.850 -0.144 0.702", "H -1.538 1.157 1.822", "H -2.076 0.327 -1.982", "H -0.298 -0.889 -1.809", "H -1.371 2.490 -1.332", "H 0.300 3.765 -0.453"], "saddle 3": ["O -1.322 -1.510 -1.502", "Si -1.547 -1.947 0.076", "O -1.166 -0.827 1.212", "O -2.764 -2.990 0.386", "Si -3.908 0.228 -0.235", "F -0.267 -2.931 0.261", "F 2.670 -0.099 -1.600", "O -0.343 2.266 -0.351", "O 3.696 1.995 -0.346", "O 0.410 0.492 -2.045", "O 1.619 2.170 1.478", "O 2.539 -1.929 0.327", "O 1.371 -0.434 2.357", "H -2.123 -1.107 -1.886", "H -1.724 -0.030 1.228", "H -3.637 -2.566 0.304", "H -5.232 0.379 0.492", "H -4.224 1.057 -1.469", "H -3.131 1.309 0.530", "H 0.105 1.203 -1.367", "H -1.189 2.016 0.056", "H 0.334 2.248 0.385", "H 3.379 1.193 -0.833", "H 4.546 1.737 0.042", "H 1.450 0.215 -1.838", "H -0.168 -0.301 -1.885", "H 2.404 2.149 0.880", "H 1.564 1.251 1.842", "H 2.599 -1.278 -0.416", "H 1.724 -2.429 0.153", "H 1.890 -0.951 1.695", "H 0.446 -0.578 2.064"], "intermediate 2": ["O 0.403 0.413 2.025", "Si 1.455 -0.729 1.543", "O 1.794 -0.644 -0.046", "O 0.979 -2.201 2.018", "Si 1.324 3.473 1.810", "F -2.881 -1.645 0.388", "F 2.850 -0.450 2.304", "O -1.136 1.447 -1.694", "O -0.871 -3.399 0.499", "O 0.613 -2.359 -1.622", "O -1.970 0.522 0.688", "O -1.231 -0.929 -3.069", "O 1.516 1.762 -1.393", "H 0.703 1.417 1.985", "H 1.688 0.920 -0.910", "H 0.282 -2.689 1.501", "H 1.861 3.870 0.431", "H 0.334 4.621 1.954", "H 2.462 4.069 2.627", "H -0.053 -1.863 -2.162", "H -1.696 0.901 -0.193", "H -1.544 2.249 -2.056", "H -1.678 -2.831 0.479", "H -1.171 -4.299 0.697", "H -2.113 -1.310 -2.937", "H 1.356 -1.303 -0.680", "H -2.459 -0.668 0.519", "H -1.135 0.473 1.221", "H -1.262 -0.051 -2.617", "H 0.079 -2.871 -0.976", "H -0.161 1.644 -1.609", "H 1.663 2.459 -0.726"], "saddle 4": ["O 0.155 0.105 2.298", "Si 1.123 -1.060 1.721", "O 0.420 -2.521 1.775", "O 1.694 -0.686 0.242", "Si 0.980 3.092 2.074", "F -2.096 -2.544 1.145", "F 2.420 -1.180 2.676", "O -1.945 0.641 -1.055", "O 1.246 0.148 -3.541", "O 1.074 -2.085 -1.864", "O -2.282 -0.162 1.395", "O -1.644 -2.150 -1.491", "O 0.637 1.429 -1.160", "H 0.472 1.183 2.241", "H -0.548 -2.601 1.543", "H 1.059 0.745 -0.585", "H 1.134 3.588 0.639", "H 0.066 4.188 2.590", "H 2.301 3.597 2.626", "H 1.495 -1.297 -0.543", "H -2.223 0.211 0.451", "H -2.540 1.294 -1.455", "H 1.100 0.762 -2.787", "H 2.138 0.350 -3.862", "H 0.093 -2.174 -1.752", "H 1.178 -1.378 -2.543", "H -2.281 -1.234 1.294", "H -1.381 0.042 1.815", "H -1.817 -1.185 -1.492", "H -1.823 -2.410 -0.558", "H -1.025 1.016 -1.120", "H 0.819 2.276 -0.717"]}, "run_times": ["search by a learned potential (OrbMol-v2) plus a model of solvation (32 atoms): 999 s on 32 vCPUs (AMD EPYC).", "convergence of saddles, with the descents to their ends, by B3LYP-D4 in C-PCM water, in PySCF, 4 runs (32 atoms): 764 to 1,373 s each on 16 vCPUs (AMD EPYC).", "relaxation of the lowest candidates by B3LYP-D4 in C-PCM water, in PySCF, 5 runs (32 atoms): 369 to 630 s each on 16 vCPUs (AMD EPYC).", "vibrations by B3LYP-D4 in C-PCM water, in PySCF, 10 runs (32 atoms): 698 to 1,016 s each on 32 vCPUs (AMD EPYC, Intel Xeon).", "def2-TZVPD single points in PySCF, in four functionals in SMD water, and in ωB97M-V also in C-PCM and a vacuum, 10 runs (32 atoms): 650 to 1,106 s each on 8 vCPUs (AMD EPYC, Intel Xeon).", "search by a learned potential (OrbMol-v2) plus a model of solvation, 3 runs (11 to 21 atoms): 36 to 1,103 s each on 16 vCPUs (AMD EPYC, Intel Xeon).", "relaxation of the lowest candidates by B3LYP-D4 in C-PCM water, in PySCF, 6 runs (2 to 21 atoms): 12 to 281 s each on 4 vCPUs (AMD EPYC).", "vibrations by B3LYP-D4 in C-PCM water, in PySCF, 4 runs (2 to 11 atoms): 7 to 167 s each on 4 vCPUs (AMD EPYC).", "vibrations by B3LYP-D4 in C-PCM water, in PySCF, 2 runs (21 atoms): 340 to 367 s each on 16 vCPUs (AMD EPYC, Intel Xeon).", "def2-TZVPD single points in PySCF, in four functionals in SMD water, and in ωB97M-V also in C-PCM and a vacuum, 6 runs (2 to 21 atoms): 11 to 374 s each on 4 vCPUs (AMD EPYC, Intel Xeon).", "search by a learned potential (OrbMol-v2) plus a model of solvation, 3 runs (2 to 8 atoms): 11 to 142 s each on 4 vCPUs (AMD EPYC)."]}